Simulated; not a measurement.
{"formula": "Cu2CrTe4", "space_group": "I-42m", "property": "one free layer's structure and bands, and the energy to peel it off the crystal", "method": {"name": "r²SCAN+rVV10", "program": "dft", "known_error": "Layers with moments or a Hubbard U are all but untested against measurement, and in our tests of r²SCAN+rVV10 on others its exfoliation energies lay within the wide scatter of measurements for three crystals and 35% under the one measurement for a fourth, and of gapless layers only graphene has been compared, whose work function it put 0.3 eV too low."}, "notes": ["The layer's values leave out spin–orbit coupling.", "The free layer keeps the order of spins that it has within the crystal, and no other was tried.", "r²SCAN can give a metal moments that the real one lacks, so the layer's may be false, and so may the bands that it has with them.", "The crystal's spins or orbitals distort it. The bulk structure given here averages that out, but the layer keeps it, and its strain and contacts are counted from the distorted crystal.", "The shortest contact between the crystal's layers is Te–Te.", "The layer was relaxed with about 14 Å of vacuum between its images, keeping its symmetry, and wasn't tested for distortions or unstable vibrations. Its cell is converged to about 0.3% by its stress, with any steps made between relaxations in fixed cells.", "The space group and the ground state are the bulk crystal's, as are the sizes of the errors in the later notes, though their warnings about the method hold for the layer too.", "The remaining notes are on the crystal's structure and ground state.", "r²SCAN+rVV10 can give a metal moments that are too large, or that the real one lacks, and can choose the wrong order."], "caution": "The crystal's structure or ground state is in some doubt; see the notes after the results.", "structure": {"free_layer": {"layer_group_in_its_standard_setting": "p222", "cell": {"a": 5.703, "b": 11.177, "gamma": 90.0}, "columns": ["element", "x", "y", "height_Å", "moment_within_its_sphere_μB"], "atoms": [["Cu", 0.0, 0.25, 0.0, 0.0], ["Cu", 0.0, 0.75, 0.0, 0.0], ["Cu", 0.5, 0.0, 0.0, 0.14], ["Cu", 0.5, 0.5, 0.0, -0.14], ["Cr", 0.0, 0.0, 0.0, -1.95], ["Cr", 0.0, 0.5, 0.0, 1.95], ["Te", 0.2469, 0.3767, -1.56, -0.13], ["Te", 0.2469, 0.8767, -1.56, 0.13], ["Te", 0.7531, 0.1233, -1.56, 0.13], ["Te", 0.7531, 0.6233, -1.56, -0.13], ["Te", 0.2469, 0.1233, 1.56, 0.13], ["Te", 0.2469, 0.6233, 1.56, -0.13], ["Te", 0.7531, 0.3767, 1.56, -0.13], ["Te", 0.7531, 0.8767, 1.56, 0.13]], "relaxed_in": "r²SCAN+rVV10"}, "bulk_crystal": {"cell": {"a": 5.635, "c": 11.615}, "sites": [["Cu", "4c", 0, 0.5, 0], ["Cr", "2a", 0, 0, 0], ["Te", "8i", 0.2507, 0.2507, 0.1353]], "relaxed_in": "r²SCAN+rVV10", "starting_structure": "a guess, made by putting other elements into a structure that a learned potential had relaxed, and scaling its cell"}}, "values": {"exfoliation_energy_meV_per_Å2": 27.7, "exfoliation_energy_meV_per_atom": 126, "layer_band_gap_eV": 0.0, "layer_states_at_fermi_level_per_eV_per_atom": 0.38, "layer_work_function_eV": 5.09, "layer_magnetic_order": "antiferromagnetic", "layer_thickness_between_outermost_nuclei_Å": 3.12, "layer_strain_when_freed_percent": {"least": 0.1, "greatest": 0.3}, "layer_spacing_in_the_crystal_Å": 5.81, "shortest_contact_between_layers_Å": 3.79}, "ground_state": {"method": "r²SCAN+rVV10", "program": "dft", "energy_above_hull_meV_per_atom": 193, "magnetic_order": "antiferromagnetic"}, "notes_on_the_results": {"notes": ["The cell given is the layer's magnetic one, with 2 times the area of its chemical cell.", "The remaining notes are on the crystal's structure and ground state.", "In its magnetic order, a distortion strains the crystal by up to 1.6% and shifts atoms by up to 0.02 Å, which is averaged out in the structure that is given."]}, "run_times": {"this_property": ["r²SCAN+rVV10 single point, 7 runs (14 atoms, spin-polarised): from 41 s (50 k-points, cell with vacuum) to 4.4 min (600 k-points) on 16 vCPUs (AMD EPYC), summing to 21 min.", "r²SCAN+rVV10 relaxation in a fixed cell, 4 runs (14 atoms, 50 k-points, spin-polarised, cell with vacuum): from 72 s (4 steps) to 86 s (5 steps) on 16 vCPUs (AMD EPYC), summing to 5.3 min.", "r²SCAN+rVV10 single point with band energies (14 atoms, 50 k-points, bands at 78 k-points, spin-polarised, cell with vacuum): 2.6 min on 16 vCPUs (AMD EPYC).", "Together these used 7.7 vCPU-hours."]}}